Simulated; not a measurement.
{"formula": "Y2MgSn", "space_group": "P4/mmm", "property": "relaxed structure and formation energy", "method": {"name": "r²SCAN", "program": "dft", "known_error": "On alloys and other crystals with few anions or none in our tests, it missed measured formation enthalpies by 0.05 eV per atom and volumes by 1.5% on average. Its competing phases and elements may have used any of our builds. Put on one zero, their energies agreed within 0.13 meV per atom in nine of ten, but about one magnetic run in fifty ended in another state."}, "notes": ["A learned potential took the relaxation's first steps, and DFT finished it. No distortion of lower symmetry was looked for, except any that an order of spins or orbitals brings, so the crystal may be unstable against one.", "The values with spin–orbit coupling rest on a further run, with no atom moved and the spins started along c. All the others leave it out.", "The hull is built from a list of measured and predicted phases of these elements, in the same method. Most of those were relaxed by a learned potential and then loosely by DFT, which in a few left the potential's cell as it was.", "In our tests the cohesive energies of 22 transition metals missed by 0.4 eV per atom on average, and a compound carries its elements' errors in proportion.", "The states at the Fermi level are averaged over about 0.1 eV.", "The formation energy is relative to hcp Y (ferromagnetic in r²SCAN, unlike the real metal; the moments lower that metal by about 40 meV per Y atom), hcp Mg and grey Sn.", "r²SCAN puts grey tin, the reference for Sn, about 0.1 eV per atom too far below white tin, the metal (against the real difference in Mehl et al., arXiv:2010.07168). So a metal's formation energy can be about 0.1 eV too high for each Sn atom, as our fit to measured intermetallics also finds, with a wide scatter. That changes its energy above the hull only where elemental Sn is a competing phase.", "r²SCAN can give a metal moments that are too large, or that the real one lacks, and can choose the wrong order."], "values": {"formation_energy_eV_per_atom": -0.501, "energy_above_hull_meV_per_atom": 109, "cohesive_energy_eV_per_atom": 3.8, "band_gap_eV": 0.0, "states_at_fermi_level_per_eV_per_atom": 0.56, "unenhanced_sommerfeld_coefficient_mJ_per_K2_per_mol_of_atoms": 1.32, "density_g_per_cm3": 5.04, "volume_Å3_per_atom": 26.44, "magnetic_order": "antiferromagnetic", "kind_of_order_is_decided_in_this_method": true, "net_moment_μB_per_formula_unit": 0.0, "formation_energy_with_spin_orbit_eV_per_atom": -0.502, "band_gap_with_spin_orbit_eV": 0.0, "states_at_fermi_level_with_spin_orbit_per_eV_per_atom": 0.56, "dimensions_of_bonding": 3, "is_polar": false, "nearest_neighbours_Å": {"Y–Mg": 3.3, "Y–Sn": 3.3}, "neighbours": {"Y": "4 Mg at 3.30 Å, 4 Sn at 3.30 Å and 4 Y at 3.46 Å [cuboctahedron]", "Mg": "8 Y at 3.30 Å and 4 Sn at 3.46 Å [cuboctahedron]", "Sn": "8 Y at 3.30 Å and 4 Mg at 3.46 Å [cuboctahedron]"}, "lowest_mixture_of_other_formulas": [{"formula": "Y5Sn3", "space_group": "P6_3/mcm", "share_of_atoms": 0.667, "formation_energy_eV_per_atom": -0.866, "structure_is_from": "the Materials Project"}, {"formula": "YMg3", "space_group": "Fm-3m", "share_of_atoms": 0.333, "formation_energy_eV_per_atom": -0.097, "structure_is_from": "the Materials Project"}], "energy_above_that_mixture_meV_per_atom": 109}, "structure": {"cell": {"a": 4.892, "c": 4.42}, "sites": [["Y", "2e", 0, 0.5, 0.5], ["Mg", "1a", 0, 0, 0], ["Sn", "1c", 0.5, 0.5, 0]], "relaxed_in": "r²SCAN", "before_relaxation": {"source": "a calculated one from the Alexandria database", "space_group": "P4/mmm", "cell": {"a": 4.893, "c": 4.407}, "sites": [["Y", "2e", 0, 0.5, 0.5], ["Mg", "1a", 0, 0, 0], ["Sn", "1c", 0.5, 0.5, 0]]}}, "notes_on_the_results": {"notes": ["Another structure of this formula, one built by analogy with a form of Pm₂MgSn, in space group Fm-3m, lies 51 meV per atom above the crystal."]}, "run_times": {"relaxation_and_ground_state": ["The learned potential PET-MAD, first guess at the structure, which DFT may not use (4 atoms): 11 s on 4 vCPUs (Intel Xeon).", "r²SCAN single point, 8 runs: from 5 s (4 atoms, 288 k-points, light settings) to 24 s (4 atoms, 288 k-points, spin-polarised, light settings) on 4 vCPUs (Intel Xeon), summing to 1.7 min.", "r²SCAN single point (8 atoms, 980 k-points, spin-polarised): 14 s on 16 vCPUs (AMD EPYC).", "r²SCAN relaxation (4 atoms, 360 k-points, spin-polarised, 5 steps): 18 s on 4 vCPUs (Intel Xeon).", "r²SCAN relaxation (4 atoms, 1,960 k-points, spin-polarised, 5 steps): 19 s on 16 vCPUs (AMD EPYC).", "r²SCAN single point with band energies (8 atoms, 980 k-points, bands at 123 k-points, spin-polarised): 16 s on 16 vCPUs (AMD EPYC).", "r²SCAN single point with density of states (8 atoms, 108 k-points, 864-point k-mesh for the density of states, spin-polarised): 7 s on 16 vCPUs (AMD EPYC).", "r²SCAN+SOC single point with density of states (8 atoms, 108 k-points, 864-point k-mesh for the density of states): 18 s on 16 vCPUs (AMD EPYC).", "Together these used 29 vCPU-minutes."]}}